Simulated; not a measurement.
{"defect": "a dangling bond on Ge, backed by three Ge", "passivant": "N in place of the Ge", "place": "1.4 Å into the Ge from interface 2, Ge(001) under GeO₂", "stack": "GeO₂ on Ge(001)", "series": ["one dangling bond's passivants (at H102, a dangling bond on Ge, backed by three Ge) in a stack of GeO₂ on Ge(001), by the passivant", "N in place of the Ge on the dangling bonds in a stack of GeO₂ on Ge(001)"], "model": "The clean cell has 193 atoms and is 11.4 × 11.4 Å in the plane. It repeats 18 Å of Ge and 11 Å of amorphous GeO₂, with no vacuum. In the plane the Ge has r²SCAN's lattice constant (a = 5.677 Å). The film is one small, fully bonded network of about 3.6 g/cm³, which stands in for the glass. The channel's atoms with one, two and three bonds to O number 4, 4 and 0 at interface 1, and 1, 4 and 3 at interface 2. The cell is one of 48 networks that were annealed by switching bonds under a model of springs, with six H atoms on chosen sorts of site. The learned potential PET-MAD relaxed the lowest, and r²SCAN chose among eight for a low energy, a clean gap, a small field in the channel and a usual density. The cell was aged until 47 anneals and pushes with PET-MAD proposed nothing that r²SCAN put 0.01 eV lower. r²SCAN then relaxed its atoms and its period. A real interface has many local structures, and this is only one.", "method": "Plane-wave PAW DFT in our DFT code, with waves that fade out about a cutoff of 510 eV and end at 561, the one k-point (¼, ¼, ¼) and 0.01 eV of Gaussian smearing. The meta-GGA r²SCAN and the screened hybrid HSE06 each relaxed all the atoms, at a fixed lattice. The learned potential PET-MAD, which knows no charge, relaxed 11 starts of the bare defect and 16 with the passivant, and proposed their forms. Rough neutral single points, and then the relaxed states' orbitals, suggested which charges could be stable with the Fermi level between about -1.6 and 2.0 eV on HSE06's scale below. No charge past ±4 was tried, nor past ±2 in a cell that differs from the clean one only by an O atom or an added H. r²SCAN relaxed the likeliest forms, and any that were built by rule, with the charge +1, 0 or −1 when bare and +1, 0, −1 or −2 with the passivant. HSE06 relaxed the lowest of them, and further starts. Each charge's lowest state was then solved again with a free spin and a search for lower electronic states. A charge counts only if it stays at the defect, and its periodic images are removed by this study's own solution of Komsa and Pasquarello's model for layered dielectrics. The single points are only of the charges that HSE06 holds. So small a cell can't show a shallow level. A layer's band edges are calculated apart, in the same functional on a k-mesh, and lined up by the potential at its inner atoms. They are the bulk material's, and lack a thin layer's confinement, though a monolayer's are those of the lone sheet. A crystal's have r²SCAN's shift from spin–orbit coupling, which nothing else has, and a glass's lie in the tails of its bands. No energy has vibrations or temperature.", "known_errors": "Against 10 measured activation energies of H₂'s reaction with dangling bonds and of the H's loss, with zero-point terms, HSE06 was 0.35 eV off on average (16% of their size). That missed our marks, but beat predicting no change between like cases. The others' mean misses were: HISS 0.36 eV (17%), r²SCAN 0.39 eV (18%). At the Si and Ge of a channel, its barriers counted from H₂ in the gas were on average 0.33 eV too low (21%), and its energies to free an H atom 0.48 eV too high (18%). Some of the measured barriers count from H₂ dissolved in the oxide, which could move that first error by 0.1 eV (6%) either way. Those are all in Si, SiGe, SiC or SiO₂, and no other material's, passivant's or step's energy was checked. r²SCAN's anharmonic X–H stretches were on average 2.6% from 12 measured ones, some of them on free surfaces. That failed our check, as it did no better between like cases than predicting no change. Against 10 measured levels of dangling bonds at Si and SiC under SiO₂, HSE06 was 0.58 eV off on average (28% of the gap). That failed our check, as it did no better between like cases than predicting no change. On Si its +1/0 levels were on average 0.31 eV too low (28%), and its 0/−1 levels 0.13 eV too high (12%). On SiC those of a C adatom over a second-layer C, which may not be the measured centre, were 2.01 eV too high (62%). Against 46 measured levels of main-group defects in bulk crystals, placed in the middle of such stacks' channels, HSE06 gave a value for 43, and was 0.13 eV off on average (7% of the gap). That missed our marks, but beat predicting no change between like cases. Against 24 measured levels of transition metals placed likewise, HSE06 was 0.18 eV off on average (13% of the gap). That passed our check. Against 9 measured levels in insulators, which are less surely assigned, HSE06 gave a value for 7, and was 0.54 eV off on average (8% of the insulator's calculated gap), mostly too low. That missed our marks, but beat predicting no change between like cases. Against 36 measured valence offsets at insulators, HSE06 was 0.73 eV off on average (36% of their size), mostly too low. That missed our marks, but beat predicting no change between like cases. HSE06's isotropic hyperfine couplings were a median of 22% from 9 measured ones. That missed our marks, but beat predicting no change between like cases. This stack's HSE06 barrier for holes from Ge into amorphous GeO₂, as a mean over its interfaces, is 0.64 eV (16%) under the median of 3 laboratories' measurements, which span 0.9 eV. A 4×4 k-mesh moved r²SCAN's formation energies of seven defects by up to 0.03 eV (about 1%) in a stack on Si that is 12 Å wide, and a Si vacancy's by 0.18 eV (about 5%) in one of 11 Å. The search for forms had one round unless the method says two, and it can miss a lower one, above all in a glass. After one round, a harder search put some charge over 0.1 eV lower in r²SCAN in 18 of 70 random defects, by 0.55 eV on average (19% of those formation energies) and up to 1.3. After two, a third round did so in 8 of 50 others, by 0.47 eV on average (23% of those formation energies) and up to 1.0. A state with fewer than two unpaired electrons had our DFT code's light search for lower electronic states, and its standard one lowered none of 180 such states. In 139 defects, VASP's r²SCAN levels on the same structures differed by 0.02 eV on average (0.8% of the first layer's HSE06 gap). In 73 cases drawn at random, a wider search from another seed found a passivated form over 0.1 eV lower in r²SCAN for 21, by up to 3.44 eV (74% of its binding energy). In 69 cases, VASP's r²SCAN binding energy on the same structures differed by 0.03 eV on average (0.5%).", "notes": ["Bare: At a level outside the gap of Ge, one of the two charges would in time give its carrier to those bands. It stays at the defect here, since this thin cell's gap is wider or its own atoms hold it."], "conventions": "Edges, levels and orbitals count from each functional's own valence edge of Ge, where that layer comes nearest to the bare defect. A built-in field makes that edge vary with depth, which moves any energy that changes the charge. A binding energy is what it takes to remove the passivant, and a reaction energy is negative where passivation gives energy off. A solid element has its r²SCAN structure, a dense k-mesh, and no spin unless it's Cr, Mn, Fe, Co or Ni. An energy at an edge or at mid-gap has the Fermi level there in Ge, and each defect in its lowest held charge. Atoms keep their numbers in the clean stack, added ones follow those, and z runs across the layers. Each near atom is at its periodic image nearest the defect, so a bond may cross the cell's edge. An IAO charge is an atom's charge in our DFT code's intrinsic atomic orbitals.", "band_edges_eV": {"HSE06": {"Ge": {"valence": 0.0, "conduction": 0.67}, "amorphous GeO₂": {"valence": -3.17, "conduction": 2.01}}, "HISS": {"Ge": {"valence": 0.0, "conduction": 0.93}, "amorphous GeO₂": {"valence": -3.66, "conduction": 2.62}}, "TASK": {"Ge": {"valence": 0.0, "conduction": 0.73}, "amorphous GeO₂": {"valence": -2.78, "conduction": 2.45}}, "r²SCAN": {"Ge": {"valence": 0.0, "conduction": 0.26}, "amorphous GeO₂": {"valence": -2.48, "conduction": 1.46}}, "G₀W₀ from HSE06, in the bulk crystal, on HSE06's scale, with no like correction to the defect's levels": {"known_error": "G₀W₀'s edges aren't shown to be better than the hybrids'.", "Ge": {"valence": -0.51, "conduction": 0.27}}}, "reaction_energy_at_mid-gap_eV": {"exchanging atoms with N₂ molecules and Ge": {"HSE06": 1.78, "HISS": 2.0, "r²SCAN": 1.59}}, "effect on the gap of Ge": {"bare, it has a deep level in the gap; with the passivant, it has a deep level in the gap": ["HSE06", "HISS", "TASK"], "bare, it has the charge −1 across the gap, as a fixed charge or an ionised acceptor; with the passivant, it has a deep level in the gap": ["r²SCAN"]}, "lowest_held_charges_as_the_Fermi_level_rises_through_that_gap": {"bare": {"HSE06": ["0", "−1"], "HISS": ["0", "−1"], "TASK": ["0", "−1"], "r²SCAN": ["−1"]}, "passivated": {"HSE06": ["0", "−1", "−2"], "HISS": ["0", "−2"], "TASK": ["0", "−2"], "r²SCAN": ["0", "−1", "−2"]}}, "charge_transition_levels_eV": {"bare": {"+1/0": {"HSE06": -0.31, "HISS": -0.3, "TASK": -0.68, "r²SCAN": -0.46}, "0/−1": {"HSE06": 0.12, "HISS": 0.36, "TASK": 0.06, "r²SCAN": -0.07}}, "passivated": {"0/−1": {"HSE06": 0.38, "HISS": 0.61, "TASK": 0.3, "r²SCAN": 0.09}, "−1/−2": {"HSE06": 0.39, "HISS": 0.51, "TASK": 0.14, "r²SCAN": 0.14}}}, "agreement_of_the_functionals": {"all_give_the_reaction_with_the_elements_one_sign": true}, "bare_at_mid-gap_in_HSE06": [{"charge": "−1", "net_spin_moment_mu_B": 0, "atoms": [{"atom": "Ge4", "bonds_angstrom": {"Ge15": 2.531, "Ge10": 2.557, "Ge3": 2.623}, "bond_angles_degrees": [92.8, 101.0, 101.4], "iao_charge": -0.02, "iao_charge_in_the_clean_stack": 0.12}], "largest_move_of_a_host_atom_angstrom": {"within 5 Å": 0.46, "beyond": 0.07}, "localised_orbitals": [{"eV": -0.22, "spin": "both", "filling": 1.0, "share_on_the_near_atoms": 0.64, "largest_shares": {"Ge4": 0.28, "Ge15": 0.07, "Ge3": 0.07, "Ge10": 0.05}}], "included_correction_for_periodic_images_eV": 0.04}], "passivated_in_HSE06": [{"charge": "0", "net_spin_moment_mu_B": 0, "atoms": [{"atom": "N194", "bonds_angstrom": {"Ge15": 1.954, "Ge10": 1.965, "Ge3": 1.993}, "bond_angles_degrees": [114.9, 117.8, 118.5], "iao_charge": -0.81}], "new_bonds_angstrom": {"Ge3–N194": 1.99, "Ge10–N194": 1.97, "Ge15–N194": 1.95}, "largest_move_of_a_host_atom_angstrom": {"within 5 Å": 0.47, "beyond": 0.23}, "localised_orbitals": [{"eV": 0.49, "spin": "both", "filling": 0.0, "share_on_the_near_atoms": 0.45, "largest_shares": {"Ge3": 0.08, "Ge10": 0.07, "Ge15": 0.06, "Ge128": 0.06}}], "included_correction_for_periodic_images_eV": 0.0, "near_atoms_angstrom": {"N194": [0.0, 0.0, 0.0], "Ge15": [1.68, -0.64, 0.76], "Ge10": [-0.61, 1.73, 0.69], "Ge3": [-1.37, -1.36, -0.51], "Ge19": [-2.22, 0.75, 2.26], "Ge20": [0.68, -2.19, 2.34], "O171": [-0.02, 1.91, -2.93], "Ge12": [-0.71, -3.43, 0.77], "Ge11": [-3.49, -0.67, 0.69], "O154": [2.14, 2.73, -1.36], "Ge28": [-0.78, -0.71, 3.65], "Ge123": [1.72, 2.07, -2.91], "O162": [2.63, 0.56, -2.93], "Ge23": [3.35, 0.76, 2.11], "Ge18": [0.76, 3.4, 2.12], "Ge7": [3.6, -1.9, -0.36], "Ge1": [-1.68, 3.76, -0.51]}}, {"charge": "−1", "net_spin_moment_mu_B": 1, "atoms": [{"atom": "N194", "bonds_angstrom": {"Ge15": 1.919, "Ge10": 1.925, "Ge3": 2.084}, "bond_angles_degrees": [116.7, 117.0, 117.6], "iao_charge": -0.82}], "new_bonds_angstrom": {"Ge3–N194": 2.08, "Ge10–N194": 1.93, "Ge15–N194": 1.92}, "largest_move_of_a_host_atom_angstrom": {"within 5 Å": 0.59, "beyond": 0.18}, "hirshfeld_spins": {"Ge128": 0.17, "Ge3": 0.16, "N194": 0.07, "Ge12": 0.05}, "hyperfine_couplings_MHz": [{"atom": "Ge3", "isotope": "Ge-73", "isotropic": -411.5, "principal_values": [-416.0, -412.6, -405.8]}, {"atom": "Ge128", "isotope": "Ge-73", "isotropic": -292.5, "principal_values": [-304.9, -286.5, -286.1]}, {"atom": "N194", "isotope": "N-14", "isotropic": 111.8, "principal_values": [110.0, 110.6, 114.8]}, {"atom": "Ge10", "isotope": "Ge-73", "isotropic": -40.4, "principal_values": [-43.0, -39.4, -38.8]}], "localised_orbitals": [{"eV": 0.67, "spin": "down", "filling": 0.0, "share_on_the_near_atoms": 0.42, "largest_shares": {"Ge3": 0.11, "Ge128": 0.09, "N194": 0.05, "Ge10": 0.04}}], "included_correction_for_periodic_images_eV": 0.04}, {"charge": "−2", "net_spin_moment_mu_B": 0, "atoms": [{"atom": "N194", "bonds_angstrom": {"Ge15": 1.797, "Ge10": 1.799}, "bond_angles_degrees": [127.0], "iao_charge": -0.9}], "new_bonds_angstrom": {"Ge10–N194": 1.8, "Ge15–N194": 1.8}, "largest_move_of_a_host_atom_angstrom": {"within 5 Å": 0.45, "beyond": 0.27}, "localised_orbitals": [{"eV": -0.25, "spin": "both", "filling": 1.0, "share_on_the_near_atoms": 0.57, "largest_shares": {"N194": 0.22, "Ge20": 0.05, "Ge1": 0.05, "Ge7": 0.05}}], "included_correction_for_periodic_images_eV": 0.16}], "higher_forms_with_the_passivant": {"charge 0": {"HSE06": [{"eV_higher": 0.18, "net_spin_moment_mu_B": 0, "new_bonds_angstrom": {"Ge3–H101": 1.79, "Ge10–N194": 1.79, "Ge15–N194": 1.79}}], "r²SCAN": [{"eV_higher": 0.12, "net_spin_moment_mu_B": 0, "new_bonds_angstrom": {"Ge3–H101": 1.79, "Ge10–N194": 1.79, "Ge15–N194": 1.79}}]}, "charge −1": {"HSE06": [{"eV_higher": 0.08, "net_spin_moment_mu_B": 1, "new_bonds_angstrom": {"Ge10–N194": 1.83, "Ge15–N194": 1.82}}], "r²SCAN": [{"eV_higher": 0.06, "net_spin_moment_mu_B": 1, "new_bonds_angstrom": {"Ge10–N194": 1.83, "Ge15–N194": 1.83}}]}}, "charges_tried_and_not_held_with_the_passivant": {"HSE06": {"+1": "a hole lay in the stack's own filled states, wholly or in part"}, "r²SCAN": {"+1": "a hole lay in the stack's own filled states, wholly or in part"}}, "run_times": ["r²SCAN relaxation in our DFT code, 10 runs (192 to 193 atoms): 119 to 447 s each on 16 vCPUs (AMD EPYC, Intel Xeon).", "search of the defect's forms with the learned potential PET-MAD, 2 runs (192 atoms): 185 to 205 s each on 16 vCPUs (AMD EPYC, Intel Xeon).", "r²SCAN single point with a search for lower states in our DFT code, 4 runs (192 to 193 atoms): 159 to 377 s each on 16 vCPUs (AMD EPYC, Intel Xeon).", "r²SCAN rough single points on the proposed forms in our DFT code, 3 runs (192 atoms): 76 to 121 s each on 16 vCPUs (AMD EPYC, Intel Xeon 6975P-C).", "HSE06 relaxation in our DFT code (193 atoms): 317 s on 32 vCPUs (AMD EPYC).", "HSE06 single point with a search for lower states in our DFT code, 4 runs (192 to 193 atoms): 43 to 49 s each on one H200.", "HSE06 relaxation in our DFT code, 3 runs (192 atoms): 15 to 25 s each on one H200.", "HISS single point with a search for lower states in our DFT code, 4 runs (192 to 193 atoms): 60 to 92 s each on one H200.", "TASK single point with a search for lower states in our DFT code, 4 runs (192 to 193 atoms): 150 to 349 s each on 16 vCPUs (AMD EPYC, Intel Xeon).", "r²SCAN relaxation in our DFT code, 10 runs (192 to 193 atoms): 13 to 20 s each on one H100.", "r²SCAN single point with a search for lower states in our DFT code, 3 runs (192 atoms): 13 to 15 s each on one H100.", "HSE06 relaxation in our DFT code, 8 runs (192 atoms): 18 to 36 s each on one H100.", "HSE06 single point with a search for lower states in our DFT code, 3 runs (192 atoms): 44 to 51 s each on one H100.", "HISS single point with a search for lower states in our DFT code, 3 runs (192 atoms): 57 to 70 s each on one H100.", "TASK single point with a search for lower states in our DFT code, 3 runs (192 atoms): 13 to 27 s each on one H100."]}